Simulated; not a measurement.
{"fragment": "SiF2I", "formula": "SiF2I", "face": "C54-TiSi₂(111)", "about": "Part of a network of reactions for the thermal atomic layer deposition of TiSi2 on itself. The slab was cut from the crystal at rev-vdW-DF2's lattice (a = 4.805, b = 8.267, c = 8.541 Å), and is 6.9 Å thick, with its lowest 42% of atoms held and Si outermost. In rev-vdW-DF2 it had the lowest surface energy of 26 endings of 9 low-index faces that aren't polar, each in its smallest cell, at chemical potentials midway between those of the film's equilibria with its two neighbouring solids. In rev-vdW-DF2's tests of this slab with Cl, CO and an adatom, a finer k-mesh than the energies' moved an energy of adsorption by up to 0.01 eV (1.1%), a wider cell (where the site was the same) by 0.006 eV (0.5%), and more held layers by 0.04 eV (3.5%), where the percentages are of those energies' mean size. The film is taken to be this form of the crystal, though it may grow in another, or be amorphous.", "method": "Plane-wave PAW DFT. rev-vdW-DF2 made the structures and vibrations, from starts that learned potentials proposed, and r²SCAN+rVV10, optB88-vdW and RPBE are single points on those structures. optB88-vdW is close kin to rev-vdW-DF2, so their agreement shows little, and RPBE has no dispersion, so it binds large fragments too weakly. A star marks what is adsorbed. Each fragment is alone in its cell on a clean face, where a film that grows is crowded and rough. Energies are electronic, with no zero-point energy unless they say so. The slab is Ti24Si48, with its lowest 30 atoms held, in a cell of 1.36 nm² by 22.5 Å, with a dipole correction. Its k-mesh is 2×2 shifted for structures and 3×3 for energies, which are extrapolated from a Gaussian smearing of 0.2 eV. Each energy had a search for lower electronic states. rev-vdW-DF2's also tested for a magnet, and the other methods have spin only where it found one. Free molecules and solids were relaxed in rev-vdW-DF2 too, in cells and meshes of their own, and each method has one cutoff for them and the slab. Atoms count as bonded within 1.22 times the sum of their covalent radii plus 0.1 Å, and hollows of different stacking aren't told apart. Wavenumbers are with the slab held still, so by the reduced mass the stretch of a bond to one of its atoms is too low, by up to about half where that atom is much the lighter.", "search": "The learned potential PET-MAD relaxed 112 starts, which were made by docking it at random sites. It then tried 64 changes to the lowest. Another learned potential relaxed 144 more starts. DFT relaxed 5 of the proposed structures.", "known_errors": ["Against 9 binding energies of H, O and small molecules on Ru, Rh and Ir, derived from measurements, the mean absolute error was 0.33 eV (29% of the mean size) in rev-vdW-DF2, 0.49 (43%) in r²SCAN+rVV10, 0.33 (29%) in optB88-vdW and 0.29 (25%) in RPBE. In rev-vdW-DF2, all of them were too strong. RPBE's error is mostly that of NH₃ and two alkanes, which it binds too weakly or not at all. In rev-vdW-DF2, 7 differences between them of over 0.2 eV (0.61 on average) were 25% off, and 100% had the right sign. So rev-vdW-DF2 missed our pass mark (0.2 eV and 25%, with differences under 50% off and 85% right in sign). Trends between faces are barely tested. No measured case had a halogen, a precursor or a large ligand, or was on Mo or a compound.", "A random 75 early fragments were searched again, about three times as hard and from another seed. In rev-vdW-DF2 that found a state over 0.1 eV lower (3% of a mean formation energy) in 6 of them, by at most 0.8 eV. The larger ones among them had had about 50 to 65 starts on PET-MAD, where later ones have 112."], "first_starts_that_became_something_else_on_PET-MAD": {"SiF2* + I*": 8, "SiF* + F* + I*": 1, "2 F* + I* + Si*": 1}, "formation_energy_eV": {"reaction": "2 HF(g) + SiH4(g) + HI(g) → SiF2I* + 3.5 H2(g)", "rev-vdW-DF2": -4.0, "r²SCAN+rVV10": -4.13, "optB88-vdW": -4.11, "RPBE": -3.01, "range": "1.12 eV, 29% of their mean size (0.13 eV without RPBE)", "signs": "agree"}, "in_rev-vdW-DF2": {"bonded": "Si to 1 Si and 1 Ti; I to 1 Si", "bonds_to_the_slab_Å": {"Si2–Ti(s)": [2.56], "Si2–Si(s)": [2.83], "I4–Si(s)": [2.91]}, "own_bonds_Å": {"F1–Si2": 1.62, "Si2–F3": 1.62, "Si2–I4": 2.66}, "bader_charge_e": -0.45, "bader_charges_e": {"F1": -0.87, "Si2": 1.68, "F3": -0.86, "I4": -0.4}, "work_function_eV": {"clean": 4.68, "with_it": 5.16}, "d_band_centre_of_the_bonded_atoms_when_clean_eV": 1.13, "largest_move_of_a_slab_atom_Å": 0.16, "wavenumbers_cm-1": "19 39 45 72 144 158 162 174 285 332 770 818", "poses_and_their_eV_above_it_on_the_structures_mesh": [["Si to 1 Si and 1 Ti; I to 1 Si", 0.0], ["Si to 1 Si and 1 Ti", 0.09]], "structure_Å": "F1 0.00 0.00 2.30; Si2 -0.35 1.41 1.58; F3 -1.55 1.99 2.49; I4 1.54 2.89 2.70; Ti(s) -0.58 1.75 -0.95; Si(s) -2.26 0.07 -0.04; Si(s) 0.73 3.83 0.07"}, "run_times": ["a search for a fragment's poses with the learned potential PET-MAD (76 atoms): 409 s on 16 vCPUs (AMD EPYC).", "relaxations with a learned potential, and not DFT (76 atoms): 15 s on one shared H100.", "rev-vdW-DF2 relaxation of a slab, 6 runs (72 to 76 atoms): 25 to 271 s each on 16 vCPUs (AMD EPYC, Intel Xeon).", "rev-vdW-DF2 single point on a slab, with a search for lower electronic states, 3 runs (72 to 76 atoms): 15 to 193 s each on 16 vCPUs (AMD EPYC).", "r²SCAN+rVV10 single point on a slab, with a search for lower electronic states, 2 runs (72 to 76 atoms): 68 to 111 s each on 16 vCPUs (AMD EPYC).", "optB88-vdW single point on a slab, with a search for lower electronic states, 2 runs (72 to 76 atoms): 23 to 110 s each on 16 vCPUs (AMD EPYC, Intel Xeon).", "RPBE single point on a slab, with a search for lower electronic states, 2 runs (72 to 76 atoms): 31 to 66 s each on 16 vCPUs (AMD EPYC, Intel Xeon).", "rev-vdW-DF2 force constants of an adsorbate by finite differences in the DFT code (76 atoms): 726 s on 16 vCPUs (Intel Xeon)."]}